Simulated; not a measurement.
{"formula": "TaMn2", "space_group": "P6_3/mmc", "property": "relaxed structure and ground state", "method": {"name": "revPBE+D3", "program": "dft", "in_general": "The crystal is relaxed with density functional theory in a plane-wave PAW code, using revPBE+D3, with spin. That is revPBE, a GGA functional, with the D3(BJ) correction for dispersion forces. DFT starts from a learned potential's guess (PET-MAD or PET-OMat) where that lies near the starting structure, and from the starting structure too where the guess goes far. A few collinear magnetic orders are tried wherever a moment survives, and the relaxation keeps the starting symmetry unless such an order lowers it. All this is at 0 K, for perfectly ordered crystals, without zero-point energy, spin–orbit coupling or a Hubbard U."}, "values": {"volume_Å3_per_atom": 12.81, "density_g_per_cm3": 12.57, "formation_energy_eV_per_atom": -0.273, "band_gap_eV": 0.0, "magnetic_order": "antiferromagnetic", "net_spin_moment_μB_per_formula_unit": 0.0, "largest_atomic_spin_moment_μB": 0.91}, "structure": {"cell": {"a": 4.759, "c": 7.838}, "sites": [["Ta", "4f", "1/3", "2/3", 0.0639], ["Mn", "2a", 0, 0, 0], ["Mn", "6h", 0.8282, 0.6564, 0.25]], "relaxed_in": "revPBE+D3", "starting_structure": "a calculated one from the Materials Project", "before_relaxation": {"space_group": "P6_3/mmc", "cell": {"a": 4.952, "c": 7.869}, "sites": [["Ta", "4f", "1/3", "2/3", 0.0603], ["Mn", "2a", 0, 0, 0], ["Mn", "6h", 0.8301, 0.6602, 0.25]]}}, "notes_on_the_results": {"notes": ["Relaxed TaMn₂: space group P6_3/mmc, 12 atoms in the primitive cell, 12.81 Å³ per atom, 12.57 g/cm³", "Neighbours: Ta has 12 Mn (9 at 2.79 and 3 at 2.80 Å) and 4 Ta at 2.92 Å. Mn1 has 6 Mn at 2.42 Å and 6 Ta at 2.79 Å [icosahedron]. Mn2 has 6 Mn (2 at 2.31, 2 at 2.42 and 2 at 2.45 Å) and 6 Ta (4 at 2.79 and 2 at 2.80 Å) [icosahedron].", "Formation energy: −0.273 eV per atom, from bcc Ta (space group Im-3m) and antiferromagnetic γ-Mn (space group I4/mmm, not its usual form).", "Magnetism: antiferromagnetic, with no net moment. Spins are opposed in 2/3 of the Mn2–Mn2 pairs at 2.31 Å and in none of the Mn1–Mn2 pairs at 2.42 Å. The moments within atomic spheres, whose radii are about 0.4 of each atom's shortest bond and so grow with it, are Mn1 ±0.91; Mn2 ±0.71 and ±0.57 μB. DFT often gives a metal weak moments that the real one lacks, so these may not be real.", "This is the lowest state found from 33 collinear starts. On the structure relaxed from parallel spins, rougher runs with fewer k-points give the states these energies in meV per Mn, by the share of pairs that are opposed: this order (2/3 of Mn2–Mn2 at 2.30 Å and none of Mn1–Mn1 at 3.91 Å), −5.9; parallel (0.3 to 0.6 μB on Mn), 0; all of Mn1–Mn1 at 3.91 Å (0.2 μB on only 1/4 of the Mn), +1.7. With each relaxed and with the full k-points, this state lies 7.5 meV per Mn below parallel spins. The list leaves out the state without moments, which lies at +1.8.", "This order strains the crystal by up to 0.3% and shifts atoms by up to 0.02 Å, which is averaged out in the structure above.", "Band gap (revPBE+D3): none, so it is a metal. The density of states at the Fermi level, averaged over about 0.1 eV, is 1.10 per eV per atom."]}, "run_times": {"this_calculation": ["revPBE+D3 single point, 21 runs (12 atoms): from 5 s (320 k-points, light settings) to 88 s (320 k-points, spin-polarised, light settings) on 4 vCPUs, summing to 8.7 min.", "revPBE+D3 single point, 6 runs (spin-polarised): from 16 s (24 atoms, 160 k-points, light settings) to 59 s (24 atoms, 378 k-points) on 16 vCPUs (Intel Xeon), summing to 3.5 min.", "revPBE+D3 relaxation, 6 runs (spin-polarised): from 12 s (12 atoms, 320 k-points, 6 steps) to 61 s (24 atoms, 128 k-points, 6 steps) on 16 vCPUs (Intel Xeon), summing to 2.7 min.", "revPBE+D3 single point, 3 runs (12 atoms, 320 k-points, spin-polarised, light settings): 54 s to 6.9 min each on 4 vCPUs, summing to 11 min.", "revPBE+D3 single point, 19 runs (spin-polarised, light settings): from 31 s (24 atoms, 160 k-points) to 6.8 min (12 atoms, 320 k-points) on 16 vCPUs, summing to 52 min.", "revPBE+D3 single point with band energies (24 atoms, 378 k-points, bands at 158 k-points, spin-polarised): 69 s on 16 vCPUs (Intel Xeon).", "s-dftd3, D3 dispersion energies at several volumes (12 atoms): 1 s on 4 vCPUs (AMD EPYC).", "Together these used 17 vCPU-hours."]}}